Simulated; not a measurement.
{"formula": "Sr3Re2O9", "space_group": "R-3m", "property": "relaxed structure and formation energy", "method": {"name": "r²SCAN", "program": "dft", "known_error": "On oxides and halides in our tests, it missed measured formation enthalpies by 0.07 eV per atom and volumes by 1% on average. Its competing phases and elements may have used any of our builds. Put on one zero, their energies agreed within 0.13 meV per atom in nine of ten, but about one magnetic run in fifty ended in another state."}, "notes": ["A learned potential took the relaxation's first steps, and DFT finished it. No distortion of lower symmetry was looked for, except any that an order of spins or orbitals brings, so the crystal may be unstable against one.", "The values with spin–orbit coupling rest on a further run, with no atom moved. All the others leave it out.", "The hull is built from a list of measured and predicted phases of these elements, in the same method. Most of those were relaxed by a learned potential and then loosely by DFT, which in a few left the potential's cell as it was.", "In our tests the cohesive energies of 22 transition metals missed by 0.4 eV per atom on average, and a compound carries its elements' errors in proportion.", "The states at the Fermi level are averaged over about 0.1 eV.", "A label such as Sr1 counts that element's sites, in the structure's order.", "The formation energy is relative to fcc Sr (ferromagnetic in r²SCAN, unlike the real metal; the moments lower that metal by about 8 meV per Sr atom), hcp Re and O₂ molecules.", "Our list of phases has no other structure of this formula, so none was compared."], "values": {"formation_energy_eV_per_atom": -2.505, "energy_above_hull_meV_per_atom": 7, "cohesive_energy_eV_per_atom": 5.79, "band_gap_eV": 0.0, "states_at_fermi_level_per_eV_per_atom": 0.33, "unenhanced_sommerfeld_coefficient_mJ_per_K2_per_mol_of_atoms": 0.77, "density_g_per_cm3": 7.33, "volume_Å3_per_atom": 12.62, "magnetic_order": "none", "formation_energy_with_spin_orbit_eV_per_atom": -2.502, "band_gap_with_spin_orbit_eV": 0.0, "states_at_fermi_level_with_spin_orbit_per_eV_per_atom": 0.27, "dimensions_of_bonding": 3, "is_polar": false, "nearest_neighbours_Å": {"Re–O": 1.83, "Sr–O": 2.6}, "neighbours": {"Sr1": "12 O (6 at 2.69 and 6 at 2.76 Å) [SrO₁₂ cuboctahedron]", "Sr2": "12 O (3 at 2.60, 6 at 2.79 and 3 at 2.97 Å) [SrO₁₂ anticuboctahedron]", "Re": "6 O (3 at 1.83 and 3 at 2.00 Å) [ReO₆ octahedron, angles 87 to 96°]", "O1": "2 Re at 2.00 Å (180° apart) and 4 Sr (2 at 2.76 and 2 at 2.97 Å)", "O2": "1 Re at 1.83 Å and 4 Sr (1 at 2.60, 1 at 2.69 and 2 at 2.79 Å)"}, "shortest_distances_of_other_pairs_Å": {"Sr–Re": 3.41, "Sr–Sr": 3.6}, "lowest_mixture_of_other_formulas": [{"formula": "Sr5Re2O12", "space_group": "R-3c", "share_of_atoms": 0.566, "formation_energy_eV_per_atom": -2.682, "structure_is_from": "the Materials Project"}, {"formula": "SrReO3", "space_group": "C2/m", "share_of_atoms": 0.238, "formation_energy_eV_per_atom": -2.375, "structure_is_by_analogy": true}, {"formula": "SrRe2O8", "space_group": "R-3", "share_of_atoms": 0.196, "formation_energy_eV_per_atom": -2.192, "structure_is_by_analogy": true}], "energy_above_that_mixture_meV_per_atom": 7}, "structure": {"cell": {"a": 5.522, "c": 20.062}, "sites": [["Sr", "3a", 0, 0, 0], ["Sr", "6c", 0, 0, 0.2084], ["Re", "6c", 0, 0, 0.3936], ["O", "9e", 0.5, 0, 0], ["O", "18h", 0.1643, 0.8357, 0.5598]], "relaxed_in": "r²SCAN", "before_relaxation": {"source": "a calculated one, made by putting other elements into a structure from the Materials Project or the Crystallography Open Database and relaxing it with the learned potential PET-OMat", "space_group": "R-3m", "cell": {"a": 5.598, "c": 20.328}, "sites": [["Sr", "3a", 0, 0, 0], ["Sr", "6c", 0, 0, 0.2079], ["Re", "6c", 0, 0, 0.3933], ["O", "9e", 0.5, 0, 0], ["O", "18h", 0.1642, 0.8358, 0.5602]]}}, "notes_on_the_results": {"notes": ["Through its 12 O, Sr1 shares faces with 8 Sr and 6 Re, and corners with 6 Sr. Through its 12 O, Sr2 shares faces with 7 Sr and 4 Re, and corners with 9 Sr and 3 Re. Through its 6 O, Re shares faces with 7 Sr, and corners with 3 Sr and 3 Re (Re–O–Re 180°).", "The relaxed crystal is itself among the listed phases, one built by analogy with a form of Ba₃Re₂O₉.", "Weak moments appear on a coarse mesh of k-points, but not on the finest."]}, "run_times": {"relaxation_and_ground_state": ["The learned potential PET-MAD, first guess at the structure, which DFT may not use (14 atoms): 12 s on 4 vCPUs (AMD EPYC).", "r²SCAN single point, 6 runs (14 atoms): from 11 s (128 k-points, light settings) to 28 s (128 k-points, spin-polarised, light settings) on 4 vCPUs (Intel Xeon), summing to 2.0 min.", "r²SCAN single point, 6 runs (spin-polarised): from 6 s (28 atoms, 64 k-points, light settings) to 24 s (14 atoms, 675 k-points) on 16 vCPUs, summing to 93 s.", "r²SCAN relaxation, 2 runs (14 atoms, 245 k-points, spin-polarised): 10 s (6 steps) and 21 s (7 steps) on 16 vCPUs.", "r²SCAN single point with band energies (14 atoms, 245 k-points, bands at 154 k-points): 13 s on 16 vCPUs (Intel Xeon).", "r²SCAN single point with density of states (14 atoms, 128 k-points, 1,024-point k-mesh for the density of states): 10 s on 16 vCPUs (Intel Xeon).", "r²SCAN+SOC single point with density of states (14 atoms, 128 k-points, 1,024-point k-mesh for the density of states): 22 s on 16 vCPUs (Intel Xeon).", "Together these used 54 vCPU-minutes."]}}